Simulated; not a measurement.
{"formula": "V2SiO7", "space_group": "P6_3/m", "property": "relaxed structure and formation energy", "method": {"name": "r²SCAN", "program": "dft", "known_error": "On oxides and halides in our tests, it missed measured formation enthalpies by 0.07 eV per atom and volumes by 1% on average. Its competing phases and elements may have used one too. Put on one zero, their energies agreed within 0.13 meV per atom in nine of ten, but about one magnetic run in fifty ended in another state."}, "notes": ["The hull is built from a list of measured and predicted phases of these elements, in the same method. Most of those were relaxed by a learned potential and then loosely by DFT, which in a few left the potential's cell as it was.", "In our tests the cohesive energies of 22 transition metals missed by 0.4 eV per atom on average, and a compound carries its elements' errors in proportion.", "A label such as O1 counts that element's sites, in the structure's order.", "The formation energy is relative to bcc V, diamond Si and O₂ molecules.", "In our tests on thirteen oxides of pentavalent V, the gap in r²SCAN was from 13% narrower than the measured one to 30% wider, and more often wider."], "values": {"formation_energy_eV_per_atom": -2.589, "energy_above_hull_meV_per_atom": 52, "cohesive_energy_eV_per_atom": 5.98, "band_gap_eV": 3.21, "gap_is_direct": false, "least_direct_gap_eV": 3.28, "density_g_per_cm3": 2.74, "volume_Å3_per_atom": 14.68, "magnetic_order": "none", "dimensions_of_bonding": 3, "is_polar": false, "nearest_neighbours_Å": {"V–O": 1.69, "Si–O": 1.77}, "neighbours": {"V": "4 O (3 at 1.69 and 1 at 1.76 Å) [VO₄ tetrahedron]", "Si": "6 O at 1.77 Å [SiO₆ octahedron]", "O1": "2 V at 1.76 Å (180° apart)", "O2": "1 V at 1.69 Å and 1 Si at 1.77 Å (V–O–Si 147°)"}, "shortest_distances_of_other_pairs_Å": {"V–Si": 3.31, "V–V": 3.52}, "lowest_mixture_of_other_formulas": [{"formula": "V2O5", "space_group": "P4/n", "share_of_atoms": 0.7, "formation_energy_eV_per_atom": -2.478, "structure_is_from": "our own calculations"}, {"formula": "SiO2", "space_group": "P3_221", "share_of_atoms": 0.3, "formation_energy_eV_per_atom": -3.021, "structure_is_from": "the Materials Project"}], "energy_above_that_mixture_meV_per_atom": 52}, "structure": {"cell": {"a": 5.026, "c": 13.419}, "sites": [["V", "4f", "1/3", "2/3", 0.1187], ["Si", "2b", 0, 0, 0], ["O", "2c", "1/3", "2/3", 0.25], ["O", "12i", 0.072, 0.3149, 0.0769]], "relaxed_in": "r²SCAN", "before_relaxation": {"source": "a calculated one from the Open Quantum Materials Database", "space_group": "P6_3/m", "cell": {"a": 4.798, "c": 13.339}, "sites": [["V", "4f", "1/3", "2/3", 0.1186], ["Si", "2b", 0, 0, 0], ["O", "2c", "1/3", "2/3", 0.25], ["O", "12i", 0.0208, 0.308, 0.0784]]}}, "notes_on_the_results": {"notes": ["DFT reaches this structure both by itself and after a learned potential has taken the relaxation's first steps. No distortion of lower symmetry was looked for, except any that an order of spins or orbitals brings, so the crystal may be unstable against one.", "Through its 4 O, V shares corners with 1 V (V–O–V 180°) and 3 Si. Through its 6 O, Si shares corners with 6 V.", "The V₂O₅ in the mixture lies 12 meV per atom below a measured form, which is in space group Pmmn (COD 2020756).", "Another structure of this formula, one from the Materials Project in space group Pa-3, lies 7 meV per atom above the crystal.", "No moments survive from a start with parallel spins.", "The band gap is indirect, from M to K. The least direct gap lies at a point near k = (0.38, 0.08, 0). Here k is in the reciprocal axes of the conventional cell."]}, "run_times": {"relaxation_and_ground_state": ["The learned potential PET-OMat, first guess at the structure, which DFT may not use (20 atoms): 7 s on 4 vCPUs (Intel Xeon).", "r²SCAN single point, 3 runs (20 atoms): from 12 s (192 k-points) to 15 s (50 k-points, spin-polarised) on 4 vCPUs (AMD EPYC), summing to 41 s.", "r²SCAN relaxation (20 atoms, 50 k-points, 7 steps): 12 s on 16 vCPUs (AMD EPYC).", "r²SCAN relaxation (20 atoms, 32 k-points, 7 steps): 14 s on 4 vCPUs (AMD EPYC).", "r²SCAN single point with band energies, 2 runs (20 atoms, 50 k-points): 9 s (bands at 39 k-points) and 10 s (bands at 48 k-points) on 16 vCPUs (AMD EPYC).", "r²SCAN single point with band energies (20 atoms, 50 k-points, bands at 14 k-points): 12 s on 4 vCPUs (AMD EPYC).", "Together these used 13 vCPU-minutes."]}}